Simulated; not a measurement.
{"formula": "Sc6AsP2Te3", "space_group": "C2/m", "property": "electric field gradients and quadrupole couplings", "method": {"name": "r²SCAN", "program": "dft", "known_error": "In our tests on 74 crystals, 83 quadrupole couplings of various elements lay typically 10% from the measured ones, and within 25% four times in five, though small ones can be far off."}, "notes": ["The gradients are for atoms at rest. Vzz is the tensor's principal value of largest size. A coupling is the size of eQVzz/h, for the isotope's tabulated quadrupole moment Q (Stone, IAEA, INDC(NDS)-0833, 2021). A site's number counts its element's sites in the structure's order.", "Spin–orbit coupling is left out, which can move the gradients at and beside Te. In our tests it moved some heavy elements' by next to nothing, and Bi's in Bi₂Se₃ by over half."], "caution": "Some of these results are doubtful; see the notes after them.", "values": {"sites": {"Sc1": {"Vzz_1e21_V_per_m2": 0.2, "asymmetry": 0.19, "isotope": "45Sc", "quadrupole_coupling_size_MHz": 1.04, "highest_NQR_line_MHz": 0.223}, "Sc2": {"Vzz_1e21_V_per_m2": 0.26, "asymmetry": 0.35, "isotope": "45Sc", "quadrupole_coupling_size_MHz": 1.37, "highest_NQR_line_MHz": 0.29}, "As": {"Vzz_1e21_V_per_m2": -0.22, "asymmetry": 0.78, "Vzz_axis": "at 15° to its shortest bond (to Sc)", "isotope": "75As", "quadrupole_coupling_size_MHz": 1.65, "highest_NQR_line_MHz": 0.905}, "P": {"Vzz_1e21_V_per_m2": 0.08, "asymmetry": 0.03}, "Te1": {"Vzz_1e21_V_per_m2": 5.16, "asymmetry": 0.46}, "Te2": {"Vzz_1e21_V_per_m2": 5.14, "asymmetry": 0.2}}}, "structure": {"cell": {"a": 6.804, "b": 11.791, "c": 7.031, "beta": 108.79}, "sites": [["Sc", "4i", 0.2714, 0, 0.7923], ["Sc", "8j", 0.2399, 0.1703, 0.2088], ["As", "2a", 0, 0, 0], ["P", "4g", 0, 0.3331, 0], ["Te", "2d", 0, 0.5, 0.5], ["Te", "4h", 0, 0.1649, 0.5]], "relaxed_in": "r²SCAN", "starting_structure": "a calculated one from the Alexandria database"}, "ground_state": {"method": "r²SCAN", "program": "dft", "energy_above_hull_meV_per_atom": 37, "magnetic_order": "none"}, "notes_on_the_results": {"notes": ["By Löwdin's projections, As's p orbital along the axis of Vzz holds 1.39 electrons, and the two across it 1.40 each on average. These counts move charge from anions to cations, so they compare only between sites with like neighbours, and to about 0.03 electron. In our tests an imbalance of under 0.2 electron followed the gradient poorly.", "At Sc1, Sc2, P, Te1 and Te2, a coarser mesh of k-points may change the gradient by up to a quarter, or by 0.04 × 10²¹ V/m² where it is small."]}, "run_times": {"this_property": ["r²SCAN single point with electric field gradients, 2 runs (12 atoms): 15 s (360 k-points) and 23 s (768 k-points) on 16 vCPUs (AMD EPYC).", "r²SCAN single point (12 atoms, 360 k-points): 22 s on 16 vCPUs (AMD EPYC).", "Together these used 16 vCPU-minutes."]}}